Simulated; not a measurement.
{"formula": "Bi2MnPdO6", "space_group": "R3", "property": "band gap and magnetic moments under pressure", "method": {"name": "r²SCAN+U (U = 1.7 eV on Mn), from cells of slightly less and more volume with the shape and atoms relaxed, at 0 K", "program": "dft", "known_error": "In our tests of r²SCAN on nine mostly stiff crystals without moments, the gap's dE/d ln V was on average 1.0 eV from the measured one and its dE/dP 7 meV per GPa, though a soft crystal's error per GPa can be many times that, and those tests say nothing of a magnet's slopes."}, "notes": ["The slopes leave out spin–orbit coupling, which can change them.", "The remaining notes are on the crystal's structure and ground state.", "In our tests on oxides, the gap in r²SCAN with a U missed measured ones by 0.5 eV on average, and was about as often too wide as too narrow.", "r²SCAN+U can choose the wrong magnetic order, or give one to a crystal that really has none."], "values": {"gap_slope_with_pressure_meV_per_GPa": -18.1, "gap_slope_with_log_volume_eV": 1.89, "least_direct_gap_slope_with_log_volume_eV": 1.67, "log_moment_slope_with_log_volume": 0.31, "hydrostatic_bulk_modulus_GPa": 104}, "structure": {"cell": {"a": 5.662, "c": 13.944}, "sites": [["Bi", "3a", 0, 0, 0], ["Bi", "3a", 0, 0, 0.496], ["Mn", "3a", 0, 0, 0.2206], ["Pd", "3a", 0, 0, 0.7131], ["O", "9b", 0.0994, 0.3532, 0.7863], ["O", "9b", 0.1031, 0.7436, 0.2876]], "relaxed_in": "r²SCAN+U (U = 1.7 eV on Mn)", "starting_structure": "a calculated one from the Alexandria database"}, "ground_state": {"method": "r²SCAN+U", "program": "dft", "energy_above_hull_meV_per_atom": 108, "band_gap_eV": 0.69, "band_gap_with_spin_orbit_eV": 0.65, "magnetic_order": "antiferromagnetic"}, "notes_on_the_results": {"notes": ["With 2% less and more volume (steps of 0.02 in ln V), and the shape and atoms relaxed, in the same magnetic order, the pressure changes by +2.21 and −1.96 GPa, which is a bulk modulus of 104 GPa. Each 1% of volume changes a by 0.21% and c by 0.58%.", "The r²SCAN+U gap changes by −38 meV when squeezed and by +38 meV when stretched, so dE/d ln V is 1.89 eV and dE/dP is −18.1 meV per GPa.", "The least direct gap changes by −33 meV when squeezed and by +34 meV when stretched, so its dE/d ln V is 1.67 eV and its dE/dP is −16.0 meV per GPa.", "The integral of the spin density's size, which is 0.49 μB per atom, changes by −0.65% when squeezed and by +0.59% when stretched, so d ln m/d ln V is 0.31."]}, "run_times": {"this_property": ["r²SCAN+U relaxation in a fixed cell, 9 runs (20 atoms, 168 k-points, spin-polarised): from 67 s (3 steps) to 4.2 min (5 steps) on 16 vCPUs, summing to 20 min.", "r²SCAN+U single point with band energies, 3 runs (20 atoms, 168 k-points, bands at 96 k-points, spin-polarised): 40 to 85 s each on 16 vCPUs, summing to 3.4 min.", "Together these used 6.2 vCPU-hours."]}}